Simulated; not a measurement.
{"film": "Mo3Si", "face": "Mo₃Si(110)", "precursor": "Mo(N(CH3)2)4", "co_reactants": ["Si2Cl6", "H2"], "about": "A calculated cycle of thermal atomic layer deposition (ALD), in growth on one face of the film itself, so it says nothing of nucleation on another material. Its values are calculated, and use a measurement only where they say so. The precursor and the process may never have been tried, and volatility wasn't calculated. * marks an adsorbed species, (g) a gas and (s) a solid. Formulas show which atoms are joined, and no multiple bonds.", "caveat": "In rev-vdW-DF2's tests of this slab with Cl, CO and an adatom, a finer k-mesh than the energies' moved an energy of adsorption by up to 0.008 eV (0.5%), a wider cell (where the site was the same) by 0.005 eV (0.3%), and more held layers by 0.05 eV (3.1%), where the percentages are of those energies' mean size.", "series": ["Thermal ALD on Mo₃Si(110) with Si2Cl6 and then H2, in which the metal's precursor changes", "Thermal ALD on Mo₃Si(110) from Mo(N(CH3)2)4, in which the co-reactant changes", "Thermal ALD from Mo(N(CH3)2)4 and Si2Cl6 and then H2, in which the film or its face changes"], "conditions": "Mo(N(CH3)2)4 at 10 Pa for 2 s, then Si2Cl6 at 100 Pa for 10 s, then H2 at 100 Pa for 10 s, each followed by 5 s in vacuum.", "method": {"slab": "The slab was cut from the crystal at rev-vdW-DF2's lattice (a = 4.891 Å), and is 6.7 Å thick, with its lowest 44% of atoms held and Si outermost. In rev-vdW-DF2 it had the lowest surface energy of 15 endings of 5 low-index faces that aren't polar, each in its smallest cell, at chemical potentials midway between those of the film's equilibria with its two neighbouring solids.", "dft": "Plane-wave PAW DFT in our DFT code. Each adsorbed fragment and each step was calculated alone on a slab about 11 to 14 Å wide. Learned potentials proposed poses and paths, and rev-vdW-DF2 gave the structures and the adsorbates' harmonic vibrations. r²SCAN+rVV10, optB88-vdW and RPBE are single points on those. optB88-vdW is close kin to rev-vdW-DF2, so their agreement shows little. RPBE has no dispersion, and can leave a molecule unbound on those structures, which acts as a false barrier to its landing, so its kinetics means little for bulky precursors.", "network": "The steps were listed by rule: the loss of each ligand, the scissions of small fragments, chosen transfers of H and of ligands, and the ways to volatile products. A step outside that list may be faster. A metal complex or silane that any of our cycles doses is taken only in the pose in which it lands, even where a step makes it on the face. Some have a form that is lower by 0.2 to about 2 eV, so such a step can be far too slow. A larger ligand breaks down only by the one or two routes that a rough search with the learned potential PET-MAD found easiest, and takes H in one order. That choice matters: for one Ru precursor, adding other cycles' carbon fragments cut the growth 7 to 600 times, and the precursor's own deposition thousands of times.", "rates": "Harmonic transition-state theory, on the adsorbates' own modes less a saddle's lowest, with those under 50 cm⁻¹ raised to that, and ideal gases with their full entropy. There's no tunnelling, and equivalent paths count once. Diffusion and a molecule's landing in its adsorbed state are assumed to have no barrier. An atom joins or leaves a solid, with no barrier, as a bare adatom. On a flat face a lone one usually lies well above the solid, so the last ligand may leave more easily at a real step or island. A metal atom can also do so with one of the face's O, as at a kink, and in a further run with one halogen. Either can give etching, which may or may not be real. Where DFT's layers of a compound film's own elements, or of Al or Zn, gather into islands, atoms also pass straight between those and the solids, which can speed etching as well as growth, though a step's values are a lone adatom's. Other atoms first have to leave theirs.", "simulation": "Our own mean-field rate equations, with 15 sites a nm² and nothing fitted to measurements, ran from the clean face for up to 100 cycles. Residues can go on building up for thousands, so even a growth that isn't marked as still changing may later fall, or stop. By-products never return, one with a metal, Si or B but no C or H leaves no faster than its vapour pressure in that functional allows (where it isn't also a reactant, and the calculated solids and 100 Pa of O2 can make it up; RPBE's is often many powers of ten above the others', and can give false etching), and the face keeps its structure. In a cycle, residues stay on top and block the face, and a solid that their chemical potentials favour is only noted. The precursor was also run by itself, on the steps that all its cycles on this face share, and once more with its metal's carbides, nitrides, oxides and phosphides free to grow and one atomic layer of the film within reach. Any carbon of its own can also become graphite, with no barrier, in a third such run, and in no other. In those three its own O, and its N except on a nitride, are crowded as its other fragments are. No other solid has a surface of its own, so the model can miss the growth of an oxide that ends a real window. The cycles ended sooner only where they repeated exactly, or were very slow to integrate. Any others are marked as still changing if their deposit varied by over 5% plus 0.005 atoms a nm² in the last 30, unless they swing. A swing's mean can depend on the time steps. The metal and each calculated compound of the film's two elements can grow, with no barrier to nucleation or to mixing, though a bare metal atom reaches a compound only through its pure solid, and one atomic layer of the earlier film can react in each cycle, or in the whole of a reactant's run by itself. Many windows rest on that depth. Si or B that nothing takes up stays adsorbed, so its dose limits itself by assumption. Bare foreign adatoms that are under 1e-20 a site name no solid, unless the face also holds islands of them, or bare carbon chains.", "crowding": "A fragment's binding weakens as in DFT's layers of it, or of one with the same two or more atoms other than H, and steeply beyond the densest, which a small cell can make too sharp for a large ligand. Any other, and NH3, is raised by the layer's spreading pressure times its van der Waals footprint, and if it's volatile by at most its binding. Any attraction in DFT's layers is left out, unless single atoms gather into islands. A gas with a calculated vapour pressure counts as volatile above 1e-4 Pa, a sharp switch that can itself start or stop the growth. Only this cycle's own layers lend their curves, so another cycle on this face may crowd the same fragment differently. A molecule that may lie on top of the layer takes almost no room, so one that evaporates slowly can pile up past a layer. A metal complex's saddle is raised as its reactants are, and any other by the mean of its two sides. There are no hydrogen bonds between unlike species, so NH3 and H2O are hindered too much. In 5678 of our rev-vdW-DF2 calculations of a fragment or a saddle in a layer of another, made after this rule was chosen, the mean rise was 0.52 eV, and 0.80 eV by this rule, whose mean error was 0.50 eV (77% of the rises' mean size). 40% of those layers were of O, CO, Cl or F, and 75% on pure metals. A full layer can jam, since a step's products need their whole size in it, which can give a false lack of growth. Growth can be very sensitive to those sizes: making one residue 7% smaller cut one cycle's a hundredfold, and giving fragments that differ only in H their own sizes, in place of one, moved some onsets by over 200 K, in several functionals alike. The model also assumes that H crowds only H, that bare metal atoms crowd only each other, that a co-reactant's own O, N, halogen, Si, B, Al or Zn species crowd only each other (but for O beside a halide or oxide precursor), and that all the rest crowd each other. In DFT's layers those groups do crowd each other. The assumption stands in for a real layer's defects and for reactions on top of it, so the groups' amounts can add up to more than a real face holds. One further run has a single group. Where a layer was calculated in two cells, and its lone fragment binds more strongly in the wider one than in the narrower, that gain is left out, as is any smaller repulsion."}, "checks_against_measurements": ["This model missed our pass mark against published processes (70% of each outcome right, and temperatures within 50 K, better than guessing their median and 75% in order). So did an earlier version, whose cases guided its changes. It ran at its own doses, on flat faces, and is fitted to no case, but wasn't built blind to any. Growth counted, self-limited or not, at any temperature that the paper tried, unless one foreign solid stayed favoured. The figures are rev-vdW-DF2's. Its new cases are too few for a pass. Of 6 processes that grew the metal, it grew it in 3, but all of those are just old cases with one more dose. In 6 that grew an oxide or a nitride, it grew no metal, but nothing else either. For 7 precursors, its temperatures of decomposition were a mean 219 K from the published ones (42% of the absolute temperature; +162 K with its sign), or 120 K (23%; +40 K) if their carbon can become graphite, against 85 K for guessing their median. Many of the published ones are only upper bounds, and one is disputed. On the old cases, which are no test of the changes, it grew the metal in 19 of the 24 that did (RPBE in 4, and rev-vdW-DF2 in 2 if every adsorbate crowds every other), and wrongly in 3 of the 11 that didn't. It was off by 78 K (16%; +58 K) in 18 lowest reported temperatures of growth, against 47 K for guessing, and by 267 K (50%; +255 K) in 8 of decomposition, or 126 K (24%; +37 K) with graphite, against 86 K. Temperatures outside 50 to 650 °C count as those ends, and without graphite 9 of the 15 precursors didn't decompose below 650 °C. Most of the processes that grew the metal burn the ligands of Ru, Rh or Ir, and none confirms the model's growth from a chloride, or of a silicide or an aluminide.", "Against the tabulated enthalpies of 26 whole reactions of 12 precursors (halides, carbonyls and RuO₄), for each molecule of precursor, the mean absolute error was 1.57 eV (47% of the mean size) in rev-vdW-DF2, 1.59 (47%) in r²SCAN+rVV10, 1.94 (57%) in optB88-vdW and 1.76 (52%) in RPBE. Every one was too far uphill in every method, so the methods' spread doesn't show this error. VASP repeated three of them in all but RPBE, and was a further 0.05 to 0.36 eV uphill (2% to 13% of the error). In rev-vdW-DF2, 93 differences between them of over 0.3 eV (5.1 on average) were 15% off, and 95% had the right sign. So rev-vdW-DF2 missed our pass mark (0.5 eV and 15%). For 3 that burn two precursors' ligands, the mean absolute error was 5.53 eV (8.9% of the mean size) in rev-vdW-DF2, 4.46 (7.1%) in r²SCAN+rVV10, 5.67 (9.1%) in optB88-vdW and 4.88 (7.8%) in RPBE. So rev-vdW-DF2 missed our pass mark (the same).", "Against 15 barriers of small molecules on Ru, Rh, Ir and NiAl, derived from measurements (three are those of functionals that match molecular beams, one of them RPBE), the mean absolute error was 0.41 eV (46% of the mean size) in rev-vdW-DF2, 0.50 (55%) in r²SCAN+rVV10, 0.35 (39%) in optB88-vdW and 0.16 (18%) in RPBE. On average rev-vdW-DF2 put the 7 from the gas 0.56 eV (77%) too low, the 5 splittings on the surface 0.29 eV (31%) too low and the 3 recombinations 0.28 eV (22%) too high. In rev-vdW-DF2, 29 differences between them of over 0.2 eV (0.87 on average) were 58% off, and 86% had the right sign. So rev-vdW-DF2 missed our pass mark (0.2 eV and 25%, with differences under 50% off and 85% right in sign). RPBE met it. Trends between faces are barely tested. No measured case had a halogen, a precursor or a large ligand, or was on Mo or a silicide.", "Against 9 binding energies of H, O and small molecules on Ru, Rh and Ir, derived from measurements, the mean absolute error was 0.33 eV (29% of the mean size) in rev-vdW-DF2, 0.49 (43%) in r²SCAN+rVV10, 0.33 (29%) in optB88-vdW and 0.29 (25%) in RPBE. In rev-vdW-DF2, all of them were too strong. RPBE's error is mostly that of NH₃ and two alkanes, which it binds too weakly or not at all. In rev-vdW-DF2, 7 differences between them of over 0.2 eV (0.61 on average) were 25% off, and 100% had the right sign. So rev-vdW-DF2 missed our pass mark (0.2 eV and 25%, with differences under 50% off and 85% right in sign). Trends between faces are barely tested. No measured case had a halogen, a precursor or a large ligand, or was on Mo or a compound."], "this_network": {"fragments": 78, "steps": {"with a saddle": 116, "with no saddle on their lowest proposed path": 2, "with an estimated top": 3, "dropped, since a fragment of theirs falls apart by itself": 1}, "layers": 18}, "how_steps_are_given": "Each functional's list is the reaction energy and the barrier (electronic, in eV), and log10 of the rate constant per second at 200, 300 and 400 °C. All are for the bare face, and count from reactants that lie apart, so crowding changes them. A rate is the constant times each reactant's coverage, and a landing's is for one site at its dose's pressure. The bonds and the prefactor are rev-vdW-DF2's, and the prefactor goes with the electronic barrier at 300 °C. The lists of fastest steps rank only scissions, chosen transfers and desorption, and not additions or most other reverse steps, which may be faster.", "cycle": {"simulation": "rev-vdW-DF2's at 300 °C", "outcome": "growth, off the film's composition, with solid Si3N4 favoured; the deposit rises steeply with a longer dose of Mo(N(CH3)2)4, to several layers; the precursor by itself deposits more if its residues can form Mo2C", "its last cycle's balance for each Mo atom, to two figures, without traces but with side reactions, which an endless supply of gas can make huge": "Mo(N(CH3)2)4(g) + 0.082 Si2Cl6(g) → 0.16 Mo3Si(s) + 0.51 Mo(s) + 3.4 CH3NCH2(g) + 0.33 C2H4(g) + 0.64 HCN(g) + 2.4 H2(g) + 0.49 HCl(g)", "route": "One closed route along that cycle's net flows, for one unit of Mo. Others run beside it, so its net reaction needn't be the balance. On balance this route takes up no Si2Cl6 and H2.", "net": {"reaction": "Mo(N(CH3)2)4(g) → Mo(s) + 4 CH3NCH2(g) + 2 H2(g)", "electronic energy, and free energy at 200, 300 and 400 °C with each gas at 1 bar, in eV": {"rev-vdW-DF2": [3.22, -0.96, -1.69, -2.42], "r²SCAN+rVV10": [3.72, -0.46, -1.19, -1.92], "optB88-vdW": [3.36, -0.82, -1.55, -2.29], "RPBE": [2.34, -1.84, -2.57, -3.31]}, "agreement": "The functionals agree on the sign at 300 °C, where they differ by up to 1.38 eV, or 79% of its mean size.", "by_other_methods": {"about": "Enthalpy at 298 K, partly from measurement. The gases and the solid's free atoms are in each method, in Gaussians, with rev-vdW-DF2's vibrations. The atoms condense by their elements' measured enthalpies of sublimation (CRC Handbook, 2000), and a compound forms from its elements in rev-vdW-DF2. It has no spin–orbit coupling, whose lowering of a heavy atom would put deposition further downhill. No rate or simulation uses it. Against the tabulated enthalpies of 12 reductions of gaseous halides and oxides by H₂, the mean absolute error was 0.46 eV (20% of the mean size) in ωB97M-V, 0.55 (23%) in ωB97M(2) and 0.35 (15%) in CCSD(T). So ωB97M-V missed our pass mark (0.5 eV and 15%). On the 26 reactions by which the slabs' methods were checked, the mean absolute error was 0.72 eV (21% of the mean size) in ωB97M-V, 0.85 (25%) in ωB97M(2) and 0.32 (9.4%) in CCSD(T). On the 3 that burn ligands, the mean absolute error was 1.68 eV (2.7% of the mean size) in ωB97M-V, 1.68 (2.7%) in ωB97M(2) and 0.32 (2.1%) in CCSD(T) (on the 1 that gave a value). No scored case had Rh or Ir.", "enthalpy_at_25_°C_eV": {"CCSD(T)": 1.97, "ωB97M-V": 1.88, "ωB97M(2)": 2.33}}}, "doses": [{"dose": "Mo(N(CH3)2)4", "sum": "Mo(N(CH3)2)4(g) → Mo(s) + 4 CH3NCH2(g) + 2 H2(g)", "steps": [{"step": "Mo(N(CH3)2)4(g) → Mo(N(CH3)2)4*", "rev-vdW-DF2": [-1.25, 0.0, 3.7, 3.6, 3.6], "r²SCAN+rVV10": [-1.39, 0.0, 3.7, 3.6, 3.6], "optB88-vdW": [-1.39, 0.0, 3.7, 3.6, 3.6], "RPBE": [-0.08, 0.0, -1.2, -1.0, -0.9]}, {"step": "Mo(N(CH3)2)4* → Mo(CH3NCH2)(N(CH3)2)3* + H*", "rev-vdW-DF2": [-1.82, 0.0, 13.0, 13.1, 13.1], "r²SCAN+rVV10": [-1.84, 0.0, 13.0, 13.1, 12.3], "optB88-vdW": [-1.57, 0.0, 12.7, 11.8, 11.3], "RPBE": [0.13, 1.44, -6.3, -3.8, -2.0], "bonds_at_the_saddle": "C–H 1.47 Å", "log10_prefactor": 13.1}, {"step": "Mo(CH3NCH2)(N(CH3)2)3* → Mo(N(CH3)2)3* + CH3NCH2*", "rev-vdW-DF2": [-1.02, 0.27, 9.9, 10.5, 10.9], "r²SCAN+rVV10": [-0.93, 0.32, 9.4, 10.1, 10.5], "optB88-vdW": [-1.07, 0.23, 10.4, 10.9, 11.2], "RPBE": [-1.14, 0.06, 12.1, 12.3, 12.4], "bonds_at_the_saddle": "Mo–C 3.26 Å", "log10_prefactor": 12.9}, {"step": "Mo(N(CH3)2)3* → Mo(N(CH3)2)2* + N(CH3)2*", "rev-vdW-DF2": [-0.46, 0.42, 8.9, 9.7, 10.2], "r²SCAN+rVV10": [-0.5, 0.33, 9.8, 10.5, 10.9], "optB88-vdW": [-0.3, 0.5, 8.0, 9.0, 9.6], "RPBE": [-0.39, 0.3, 10.1, 10.7, 11.1], "bonds_at_the_saddle": "Mo–N 3.03 Å", "log10_prefactor": 13.3}, {"step": "Mo(N(CH3)2)2* → Mo(N(CH3)2)* + N(CH3)2*", "rev-vdW-DF2": [0.33, 0.72, 7.1, 8.4, 9.4], "r²SCAN+rVV10": [0.38, 0.77, 6.5, 7.9, 8.9], "optB88-vdW": [0.34, 0.66, 7.8, 9.0, 9.8], "RPBE": [0.28, 0.3, 10.1, 10.7, 11.2], "bonds_at_the_saddle": "Mo–N 3.13 Å", "log10_prefactor": 14.7}, {"step": "Mo(N(CH3)2)* → Mo(CH3NCH2)* + H*", "rev-vdW-DF2": [0.37, 0.87, 6.3, 7.6, 8.6], "r²SCAN+rVV10": [0.39, 0.9, 5.9, 7.3, 8.3], "optB88-vdW": [0.46, 0.92, 5.7, 7.2, 8.2], "RPBE": [0.49, 0.63, 8.6, 9.4, 9.9], "bonds_at_the_saddle": "C–H 1.70 Å", "log10_prefactor": 15.3}, {"step": "Mo(CH3NCH2)* → Mo* + CH3NCH2*", "rev-vdW-DF2": [0.45, 1.09, 1.5, 3.4, 4.8], "r²SCAN+rVV10": [0.52, 1.17, 0.5, 2.7, 4.2], "optB88-vdW": [0.45, 1.05, 1.8, 3.7, 5.1], "RPBE": [0.58, 1.16, 0.6, 2.8, 4.2], "bonds_at_the_saddle": "Mo–N 2.86 Å", "log10_prefactor": 13.0}, {"step": "N(CH3)2* → CH3NCH2* + H*", "times": "2", "rev-vdW-DF2": [0.37, 0.94, 4.1, 5.6, 6.6], "r²SCAN+rVV10": [0.41, 1.01, 3.3, 5.0, 6.1], "optB88-vdW": [0.44, 1.02, 3.2, 4.9, 6.1], "RPBE": [0.55, 1.06, 2.8, 4.6, 5.8], "bonds_at_the_saddle": "C–H 1.56 Å", "log10_prefactor": 13.9}, {"step": "CH3NCH2* → CH3NCH2(g)", "times": "4", "rev-vdW-DF2": [1.68, 1.68, 1.1, 4.0, 6.1], "r²SCAN+rVV10": [1.74, 1.74, 0.4, 3.5, 5.6], "optB88-vdW": [1.66, 1.66, 1.2, 4.1, 6.2], "RPBE": [0.68, 0.68, 11.7, 12.8, 13.1], "log10_prefactor": 18.8}, {"step": "2 H* → H2*", "times": "2", "rev-vdW-DF2": [-0.2, 0.04, 13.0, 13.1, 13.1], "r²SCAN+rVV10": [-0.16, 0.1, 13.0, 13.1, 13.1], "optB88-vdW": [-0.27, 0.0, 13.0, 13.1, 13.1], "RPBE": [-0.3, 0.0, 13.0, 13.1, 13.1], "bonds_at_the_saddle": "H–H 1.39 Å", "log10_prefactor": 13.4}, {"step": "H2* → H2(g)", "times": "2", "rev-vdW-DF2": [0.38, 0.38, 11.6, 12.2, 12.5], "r²SCAN+rVV10": [0.45, 0.45, 10.9, 11.5, 12.0], "optB88-vdW": [0.32, 0.32, 12.2, 12.6, 12.9], "RPBE": [0.16, 0.16, 13.0, 13.1, 13.1], "log10_prefactor": 15.5}, {"step": "Mo* → Mo(s)", "reaction_energy_eV": {"rev-vdW-DF2": -1.19, "r²SCAN+rVV10": -1.27, "optB88-vdW": -1.19, "RPBE": -1.09}}]}]}, "competing_reactions": {"fastest_steps_of_each_reactant_and_ligand": {"Mo(N(CH3)2)4*": [{"step": "Mo(N(CH3)2)4* → Mo(CH3NCH2)(N(CH3)2)3* + H*", "values": "as above"}, {"step": "Mo(N(CH3)2)4* → Mo(N(CH3)2)3* + N(CH3)2*", "note": "Its lowest proposed path had no saddle. Any further barrier is the height of a pose on that path over the lowest one.", "rev-vdW-DF2": [-3.2, 0.24, 10.7, 11.2, 11.6], "r²SCAN+rVV10": [-3.18, 0.24, 10.7, 11.3, 11.6], "optB88-vdW": [-3.08, 0.24, 10.7, 11.2, 11.6], "RPBE": [-1.55, 0.52, 7.7, 8.7, 9.5], "log10_prefactor": 13.3}, {"step": "Mo(N(CH3)2)4* → Mo(N(CH3)2)4(g)", "rev-vdW-DF2": [1.25, 1.25, 5.4, 7.5, 8.9], "r²SCAN+rVV10": [1.39, 1.39, 3.9, 6.3, 7.9], "optB88-vdW": [1.39, 1.39, 3.9, 6.2, 7.9], "RPBE": [0.08, 0.08, 13.0, 13.1, 13.1], "log10_prefactor": 18.5}], "Si2Cl6*": [{"step": "Si2Cl6* → 2 SiCl3*", "note": "Its top isn't a converged saddle, but is held where a learned potential's was.", "rev-vdW-DF2": [-2.06, 0.08, 12.7, 12.8, 12.9], "r²SCAN+rVV10": [-1.88, 0.56, 7.5, 8.5, 9.2], "optB88-vdW": [-2.0, 0.24, 10.9, 11.3, 11.6], "RPBE": [-2.04, 0.69, 6.2, 7.4, 8.3], "log10_prefactor": 13.5}, {"step": "Si2Cl6* → SiCl2SiCl3* + Cl*", "note": "Its top is the highest of several saddles.", "rev-vdW-DF2": [-1.39, 0.02, 11.9, 12.0, 12.0], "r²SCAN+rVV10": [-1.23, 0.07, 11.5, 11.6, 11.7], "optB88-vdW": [-1.33, 0.05, 11.6, 11.7, 11.8], "RPBE": [-1.27, 0.13, 10.8, 11.1, 11.2], "bonds_at_the_saddle": "Si–Cl 2.13 Å", "log10_prefactor": 12.2}, {"step": "Si2Cl6* → Si2Cl6(g)", "rev-vdW-DF2": [0.66, 0.66, 10.9, 11.9, 12.6], "r²SCAN+rVV10": [0.71, 0.71, 10.4, 11.5, 12.3], "optB88-vdW": [0.74, 0.74, 10.0, 11.2, 12.0], "RPBE": [-0.93, 0.0, 13.0, 13.1, 13.1], "log10_prefactor": 17.7}], "H2*": [{"step": "H2* → H2(g)", "values": "as above"}, {"step": "H2* → 2 H*", "rev-vdW-DF2": [0.2, 0.24, 10.7, 11.1, 11.3], "r²SCAN+rVV10": [0.16, 0.26, 11.1, 11.4, 11.6], "optB88-vdW": [0.27, 0.27, 9.9, 10.4, 10.7], "RPBE": [0.3, 0.3, 9.7, 10.2, 10.6], "bonds_at_the_saddle": "H–H 1.39 Å", "log10_prefactor": 13.2}], "N(CH3)2*": [{"step": "N(CH3)2* → CH3NCH2* + H*", "values": "as above"}]}, "the_precursor_alone": {"about": "One dose and purge of the precursor on the clean face at 400 °C, in rev-vdW-DF2's simulation.", "gases_given_off_less_taken_up_per_nm2": {"CH3NCH2(g)": 99, "H2(g)": 81, "Mo(N(CH3)2)4(g)": -28, "HCN(g)": 12, "N2(g)": 0.17}, "left_on_each_nm2": {"C2*": 6.5, "C*": 0.072}, "one_of_its_routes": "Mo(N(CH3)2)4(g) → Mo(s) + 4 CH3NCH2(g) + 2 H2(g)", "steps": [{"step": "Mo(N(CH3)2)4(g) → Mo(N(CH3)2)4*", "values": "as above"}, {"step": "Mo(N(CH3)2)4* → Mo(CH3NCH2)(N(CH3)2)3* + H*", "values": "as above"}, {"step": "Mo(CH3NCH2)(N(CH3)2)3* → Mo(N(CH3)2)3* + CH3NCH2*", "values": "as above"}, {"step": "Mo(N(CH3)2)3* → Mo(N(CH3)2)2* + N(CH3)2*", "values": "as above"}, {"step": "Mo(N(CH3)2)2* → Mo(N(CH3)2)* + N(CH3)2*", "values": "as above"}, {"step": "Mo(N(CH3)2)* → Mo(CH3NCH2)* + H*", "values": "as above"}, {"step": "Mo(CH3NCH2)* → Mo* + CH3NCH2*", "values": "as above"}, {"step": "N(CH3)2* → CH3NCH2* + H*", "times": "2", "values": "as above"}, {"step": "CH3NCH2* → CH3NCH2(g)", "times": "4", "values": "as above"}, {"step": "2 H* → H2*", "times": "2", "values": "as above"}, {"step": "H2* → H2(g)", "times": "2", "values": "as above"}, {"step": "Mo* → Mo(s)", "values": "as above"}]}, "by_thermodynamics": {"about": "Each reactant's most favourable overall reaction by itself or with the film, whatever its rate, among the calculated solids and this network's gases, by rev-vdW-DF2's free energy at 300 °C.", "Mo(N(CH3)2)4": {"reaction": "15/2 Mo3Si(s) + Mo(N(CH3)2)4(g) → 3/2 Mo5Si3(s) + Si3N4(s) + 8 Mo2C(s) + 12 H2(g)", "electronic energy, and free energy at 200, 300 and 400 °C with each gas at 1 bar, in eV": {"rev-vdW-DF2": [-5.75, -14.14, -15.34, -16.57], "r²SCAN+rVV10": [-4.56, -12.96, -14.15, -15.38], "optB88-vdW": [-6.26, -14.66, -15.85, -17.08], "RPBE": [-2.05, -10.44, -11.64, -12.87]}, "agreement": "The functionals agree on the sign at 300 °C, where they differ by up to 4.21 eV, or 30% of its mean size."}, "Si2Cl6": {"reaction": "5/8 Mo3Si(s) + Si2Cl6(g) → 3/8 Mo5Si3(s) + 3/2 SiCl4(g)", "electronic energy, and free energy at 200, 300 and 400 °C with each gas at 1 bar, in eV": {"rev-vdW-DF2": [-0.46, -0.73, -0.78, -0.82], "r²SCAN+rVV10": [-0.54, -0.81, -0.86, -0.91], "optB88-vdW": [-0.35, -0.62, -0.67, -0.72], "RPBE": [-0.49, -0.76, -0.81, -0.86]}, "agreement": "The functionals agree on the sign at 300 °C, where they differ by up to 0.19 eV, or 24% of its mean size."}, "H2": "none"}, "decomposition_in_the_gas": {"method": "Single points in Gaussian bases in our DFT code, on PBE0-D3(BJ) structures, for the single steps that a search with the learned potential OrbMol-v2 found likeliest. Saddles have transition-state theory's rates, and bonds that break without one a ceiling, from rejoining at every collision. The rates are for 10 Pa of the vapour in 100 Pa of N2, and are forward ones alone, so less is lost where the products rejoin. Surfaces, chains and routes of several steps aren't counted, and can be far faster. Against 5 measured rates of silanes' and aluminium alkyls' eliminations at high pressure, the rates were off by a mean factor of 18.1 in ωB97M-V, 19.8 in PBE0-D3(BJ) and 86.0 in r²SCAN-D4. As free-energy barriers, in ωB97M-V, 8 differences between them of over 0.2 eV (0.68 on average) were 29% off, and 100% had the right sign. So ωB97M-V missed our pass mark (tenfold, with differences under 50% off and 85% right in sign). No transition metal's rate was checked, nor the slowing at low pressure. These rates aren't in the simulation.", "Mo(N(CH3)2)4": {"fastest_at_400_°C": "Mo(N(CH3)2)4 → Mo(N(CH3)2)3(CH3N) + CH3", "log10 of a ceiling on the calculated channels' forward rate per second at 200, 300 and 400 °C": {"ωB97M-V": [-1.0, 2.5, 5.1], "PBE0-D3(BJ)": [0.7, 4.1, 6.2], "r²SCAN-D4": [4.8, 6.6, 6.8], "ωB97M(2)": [0.7, 4.1, 6.2]}}, "Si2Cl6": {"fastest_at_400_°C": "Si2Cl6 → SiCl4 + SiCl2", "log10 of the calculated channels' forward rate per second at 200, 300 and 400 °C": {"ωB97M-V": [-7.2, -3.5, -1.0], "PBE0-D3(BJ)": [-7.7, -3.9, -1.3], "r²SCAN-D4": [-7.7, -4.0, -1.3], "ωB97M(2)": [-8.3, -4.4, -1.7], "CCSD(T)": [-8.8, -4.8, -2.1]}}, "H2": {"fastest_at_400_°C": "H2 → 2 H", "log10 of a ceiling on the calculated channels' forward rate per second at 200, 300 and 400 °C": {"ωB97M-V": [-39.8, -31.6, -25.8], "PBE0-D3(BJ)": [-38.0, -30.1, -24.5], "r²SCAN-D4": [-39.4, -31.3, -25.6], "ωB97M(2)": [-39.8, -31.6, -25.8], "CCSD(T)": [-40.2, -31.9, -26.1]}}}}, "simulated_growth": {"about": "Simulated every 25 °C. Growth is the metal's atoms a nm² in the last cycle, and counts from 0.15. It's unlimited, as in chemical vapour deposition, if it's over 30 or if a dose of the precursor by itself still deposits over a quarter as much after 200 to 1,900 s of it, on the shared steps, which lack any traps or routes that this cycle's add. That deposit may then still be changing, by tenfold or more. What one reactant deposits otherwise is named at about that share, and etching is a net loss of the metal. Such rates assume an endless supply of gas. Self-limited growth needn't be saturated, since the cycle may clear the residues that stop a reactant by itself. A window is where growth is self-limited, the metal's share of the deposit is within 9 at.% of the film's, the precursor doesn't go on depositing with its residues, and no foreign solid is named. One is named only if it's favoured at the end of every dose (in unlimited growth, of the precursor's), among the elements and the incomplete set of compounds, nearly all binary, that were calculated. The face also has to hold over one atom a nm² of each of its foreign elements, even if only in whole ligands, so a solid may be favoured within a window too. Of several, the one that gains most for each of its atoms is named, though another may be more stable. Wherever growth passed those tests as self-limited, up to five cycles were also run with the precursor's dose 100 times as long, and likewise with that of any co-reactant with Al or Zn. The precursor's part of a deposit is its metal, and that co-reactant's is all the rest. Unless that part was then under 4.5 atoms a nm², or under 7.5 times the usual growth, whole runs followed with the dose 10 and 100 times as long, and one that swings gives its mean. A rise from one length to the next is steep if each usual dose's length adds over 0.15 atoms a nm², and over a quarter of the usual growth. Growth doesn't count as self-limited where that part passes 45 atoms a nm² (80 for the precursor on a metal, with a co-reactant of Si or B, or with one of Al or Zn where the precursor alone deposits under 0.15) with or after a steep rise, even if it then levels off. Where the hundredfold dose gave under 45, but over 13.5 and over 22.5 times the usual growth, a dose 1,000 times as long was run too, which counts only if its own rise is steep. All those runs start from the clean face, which a longer dose can poison sooner, so a rise can be missed. The amounts are given up to 400 °C, and not for the further runs. All four functionals put every checked deposition from a halide, a carbonyl or RuO4 too far uphill, by about half of its enthalpy's mean size, so a lack of growth, or etching, may be false even where they agree.", "doubt": "Any metal from the precursor by itself grows at this compound face's rates, though it would soon cover the face, so such growth may be false. The precursor's carbon has no sink in the model's main runs, so any that stays shuts the face, and limits the growth by assumption. A lack of deposition by the precursor alone, or a window's upper end, is therefore no sign that it's stable. In the other limit, if its carbon can also become graphite with no barrier, which may be too easy, the precursor alone first goes on depositing at 100 °C in rev-vdW-DF2. Only bare C atoms and chains become graphite, so any other fragments can jam the face, and delay that by over 100 K. Growth counts as self-limited at 225 and 375 to 500 °C in rev-vdW-DF2; 300 and 475 to 650 °C in r²SCAN+rVV10; 275 to 450 °C in optB88-vdW, though it's unlimited at a lower temperature. Only thresholds tell the two apart, so it may still rise in step with the dose. Near or below the simulated amounts of N*, DFT's layers rebuild the face or react, so their saturation is unsure, and a real face may go on reacting.", "rev-vdW-DF2": {"outcomes": {"50 to 75 °C": "no growth of Mo3Si, with solid C favoured", "100 °C": "no growth of Mo3Si, with solid Si3N4 favoured", "125 °C": "no growth of Mo3Si, with solid Si3N4 favoured; the precursor by itself deposits more if its residues can form Mo2N", "150 °C": "no growth of Mo3Si, with solid Si3N4 favoured", "175 °C": "unlimited growth, off the film's composition, with solid C favoured", "200 °C": "growth, off the film's composition, with solid Si3N4 favoured; the deposit rises steeply with a longer dose of Mo(N(CH3)2)4, to several layers", "225 °C": "self-limited growth, off the film's composition, with solid Si3N4 favoured", "250 °C": "growth, off the film's composition, with solid Si3N4 favoured; the deposit rises steeply with a longer dose of Mo(N(CH3)2)4, to several layers", "275 °C": "growth, off the film's composition, with solid MoN favoured; the deposit rises steeply with a longer dose of Mo(N(CH3)2)4, to several layers; the precursor by itself deposits more if its residues can form MoC", "300 °C": "growth, off the film's composition, with solid Si3N4 favoured; the deposit rises steeply with a longer dose of Mo(N(CH3)2)4, to several layers; the precursor by itself deposits more if its residues can form Mo2C", "325 to 350 °C": "growth, off the film's composition; the deposit rises steeply with a longer dose of Mo(N(CH3)2)4, to several layers; the precursor by itself deposits more if its residues can form Mo2C", "375 °C": "self-limited growth, off the film's composition; the precursor by itself deposits more if its residues can form Mo2C", "400 to 425 °C": "self-limited growth, off the film's composition; the precursor by itself deposits more if its residues can form MoC", "525 to 550 °C": "growth; the deposit rises steeply with a longer dose of Mo(N(CH3)2)4, to several layers; the precursor by itself deposits more if its residues can form MoC", "575 °C": "unlimited growth, with solid C favoured; the precursor by itself deposits more if its residues can form MoC", "600 °C": "etching; the precursor by itself deposits more if its residues can form MoC", "625 to 650 °C": "etching; a dose converts or removes nearly all of the main solid within reach, so the amounts may depend on that assumed depth; the precursor by itself deposits more if its residues can form MoC"}, "°C": [100, 150, 200, 250, 300, 350, 400], "Mo in a cycle": [0.0096, 0.018, 3.2, 14, 16, 24, 28], "Si in a cycle": [0.019, 0.035, 2.5, 2.7, 2.6, 2.7, 2.9], "Mo from the precursor alone, with no sink for its carbon": [0.11, 0.32, 0.59, 0.82, 0.97, 1.3, 1.7], "the same if its residues can form solids": [0.12, 0.37, 0.66, 3.1, 12, 38, 140], "Mo from the precursor alone, if its residues can form solids, and its carbon graphite, with no barrier": [0.19, 5.4, 92, 1300, 13000, 49000, 76000], "atoms a nm² in a cycle with longer doses of Mo(N(CH3)2)4": {"200 °C": {"times as long": [1, 10, 100], "Mo": [3.2, 66, 220], "Si": [2.5, 2.5, 2.5]}, "225 °C": {"times as long": [1, 10, 100], "Mo": [16, 53, 220], "Si": [2.7, 2.7, 2.7]}, "250 °C": {"times as long": [1, 10, 100], "Mo": [14, 57, 260], "Si": [2.7, 2.7, 2.7]}, "275 °C": {"times as long": [1, 10, 100], "Mo": [15, 66, 290], "Si": [2.6, 2.6, 2.6]}, "300 °C": {"times as long": [1, 10, 100], "Mo": [16, 75, 300], "Si": [2.6, 2.6, 2.6]}, "325 °C": {"times as long": [1, 10, 100], "Mo": [19, 86, 290], "Si": [2.6, 2.6, 2.6]}, "350 °C": {"times as long": [1, 10, 100], "Mo": [24, 86, 280], "Si": [2.7, 2.7, 2.7]}, "375 °C": {"times as long": [1, 10, 100], "Mo": [29, 80, 280], "Si": [2.7, 2.7, 2.7]}, "400 °C": {"times as long": [1, 10, 100], "Mo": [28, 72, 280], "Si": [2.9, 2.9, 2.9]}}, "still_changing_in_the_last_cycle": "100 to 125 and 200 °C", "earlier_cycles_that_did_grow_where_the_last_doesn't,_if_ten_or_more": {"100 °C": 30, "125 °C": 18, "150 °C": 30}, "C left in broken ligands by its first dose": [5.2, 8.7, 12, 13, 12, 12, 13], "at_150_°C_where_the_cycles_give_no_growth": {"left_on_each_nm2": {"N*": 18, "Si*": 5.9, "NH*": 0.13}, "most_limiting_step": "Mo(CH3NCH2)* → Mo* + CH3NCH2*, in the dose and purge of Mo(N(CH3)2)4. Its barrier on the bare face is 1.09 eV. Made ten times faster both ways, it raises the growth a few cycles later from 0.018 to 0.047, the most of 32 tried that pile up no residue. Over the last 20 of 200 more cycles the mean growth is 0.06 with that haste, and 0.017 without. It makes a bare adatom, which real growth may not need."}}, "r²SCAN+rVV10": {"outcomes": {"50 °C": "no growth of Mo3Si, with solid C favoured", "75 to 200 °C": "no growth of Mo3Si, with solid Si3N4 favoured", "225 °C": "unlimited growth, off the film's composition, with solid Si3N4 favoured", "250 to 275 °C": "unlimited growth, off the film's composition, with solid C favoured", "300 °C": "self-limited growth, off the film's composition, with solid Si3N4 favoured", "325 to 375 °C": "growth, off the film's composition, with solid Si3N4 favoured; the deposit rises steeply with a longer dose of Mo(N(CH3)2)4, to several layers; the precursor by itself deposits more if its residues can form Mo2C", "400 to 425 °C": "growth, off the film's composition; the deposit rises steeply with a longer dose of Mo(N(CH3)2)4, to several layers; the precursor by itself deposits more if its residues can form Mo2C", "450 °C": "growth; the deposit rises steeply with a longer dose of Mo(N(CH3)2)4, to several layers; the precursor by itself deposits more if its residues can form Mo2C", "475 °C": "self-limited growth; the precursor by itself deposits more if its residues can form MoC", "500 to 650 °C": "self-limited growth, off the film's composition; a dose converts or removes nearly all of the main solid within reach, so the amounts may depend on that assumed depth; the precursor by itself deposits more if its residues can form MoC"}, "°C": [100, 150, 200, 250, 300, 350, 400], "Mo in a cycle": [0.087, 0.0066, 0.15, 47, 28, 22, 20], "Si in a cycle": [0.17, 0.013, 0.3, 2.6, 2.6, 2.7, 3.3], "Mo from the precursor alone, with no sink for its carbon": [0.025, 0.061, 0.41, 0.51, 1.2, 0.71, 0.5], "the same if its residues can form solids": [0.026, 0.078, 0.41, 1.0, 3.9, 15, 30], "Mo from the precursor alone, if its residues can form solids, and its carbon graphite, with no barrier": [0.059, 0.014, 34, 490, 5200, 36000, 100000], "atoms a nm² in a cycle with longer doses of Mo(N(CH3)2)4": {"300 °C": {"times as long": [1, 10, 100], "Mo": [28, 88, 320], "Si": [2.6, 2.6, 2.6]}, "325 °C": {"times as long": [1, 10, 100], "Mo": [24, 86, 340], "Si": [2.6, 2.6, 2.6]}, "350 °C": {"times as long": [1, 10, 100], "Mo": [22, 83, 350], "Si": [2.7, 2.7, 2.7]}, "375 °C": {"times as long": [1, 10, 100], "Mo": [20, 86, 350], "Si": [2.9, 2.9, 2.9]}, "400 °C": {"times as long": [1, 10, 100], "Mo": [20, 95, 310], "Si": [3.3, 3.3, 3.3]}}, "still_changing_in_the_last_cycle": "100 and 150 to 250 °C", "earlier_cycles_that_did_grow_where_the_last_doesn't,_if_ten_or_more": {"125 °C": 14, "150 °C": 13, "175 °C": 20, "200 °C": 99}, "C left in broken ligands by its first dose": [4.7, 8.5, 9.0, 13, 14, 13, 12], "at_200_°C_where_the_cycles_give_no_growth": {"left_on_each_nm2": {"N*": 17, "Si*": 5.6, "NH*": 0.17}, "most_limiting_step": "Mo(CH3NCH2)* → Mo* + CH3NCH2*, in the dose and purge of Mo(N(CH3)2)4. Its barrier on the bare face is 1.17 eV. Made ten times faster both ways, it raises the growth a few cycles later from 0.13 to 0.21, the most of 32 tried that pile up no residue. Over the last 20 of 200 more cycles the mean growth is 0.15 with that haste, and 0.065 without. It makes a bare adatom, which real growth may not need."}}, "optB88-vdW": {"outcomes": {"50 to 75 °C": "no growth of Mo3Si, with solid C favoured", "100 °C": "unlimited growth, off the film's composition, with solid C favoured", "125 to 150 °C": "no growth of Mo3Si, with solid Si3N4 favoured", "175 °C": "unlimited growth, with solid C favoured; a dose converts or removes nearly all of the main solid within reach, so the amounts may depend on that assumed depth", "200 °C": "unlimited growth, with solid Si3N4 favoured; a dose converts or removes nearly all of the main solid within reach, so the amounts may depend on that assumed depth", "225 to 250 °C": "unlimited growth, off the film's composition, with solid C favoured", "275 °C": "self-limited growth, off the film's composition", "300 to 400 °C": "self-limited growth, off the film's composition; the precursor by itself deposits more if its residues can form Mo2C", "475 °C": "growth, off the film's composition; the deposit rises steeply with a longer dose of Mo(N(CH3)2)4, to several layers; the precursor by itself deposits more if its residues can form MoC", "500 to 625 °C": "unlimited growth, off the film's composition, with solid C favoured; the precursor by itself deposits more if its residues can form MoC", "650 °C": "etching; a dose converts or removes nearly all of the main solid within reach, so the amounts may depend on that assumed depth; the precursor by itself deposits more if its residues can form MoC"}, "°C": [100, 150, 200, 250, 300, 350, 400], "Mo in a cycle": [0.22, 0.12, 4.1, 47, 21, 17, 21], "Si in a cycle": [0.13, 0.25, 2.0, 2.7, 2.7, 2.6, 2.7], "Mo from the precursor alone, with no sink for its carbon": [0.085, 0.082, 1.3, 1.2, 0.95, 1.2, 1.9], "the same if its residues can form solids": [0.087, 0.1, 1.4, 2.0, 7.5, 23, 78], "Mo from the precursor alone, if its residues can form solids, and its carbon graphite, with no barrier": [0.23, 8.9, 160, 1500, 7600, 33000, 120000], "atoms a nm² in a cycle with longer doses of Mo(N(CH3)2)4": {"300 °C": {"times as long": [1, 10, 100], "Mo": [21, 48, 160], "Si": [2.7, 2.7, 2.7]}, "325 °C": {"times as long": [1, 10, 100], "Mo": [18, 52, 160], "Si": [2.6, 2.6, 2.6]}, "350 °C": {"times as long": [1, 10, 100], "Mo": [17, 53, 170], "Si": [2.6, 2.6, 2.6]}, "375 °C": {"times as long": [1, 10, 100], "Mo": [19, 53, 190], "Si": [2.7, 2.7, 2.7]}, "400 °C": {"times as long": [1, 10, 100], "Mo": [21, 53, 230], "Si": [2.7, 2.7, 2.7]}}, "still_changing_in_the_last_cycle": "100 to 150 °C", "earlier_cycles_that_did_grow_where_the_last_doesn't,_if_ten_or_more": {"125 °C": 35, "150 °C": 82}, "C left in broken ligands by its first dose": [4.8, 8.2, 10, 15, 14, 14, 14], "at_75_°C_where_the_cycles_give_no_growth": {"left_on_each_nm2": {"Cl*": 7.0, "Mo(CH3NCH2)(N(CH3)2)*": 1.7, "CH2N*": 0.7, "CH3N*": 0.35}, "most_limiting_step": "None was confirmed. Making Mo(CH3NCH2)(N(CH3)2)* → Mo(N(CH3)2)* + CH3NCH2* ten times faster both ways raises the growth a few cycles later from 0.083 to 0.14, the most of 27 tried that pile up no residue, but that gain fades. Over the last 20 of 200 more cycles the mean growth is 0.096 with that haste, and 0.079 without. No other step was followed so long."}}, "RPBE": {"outcomes": {"50 to 650 °C": "no growth of Mo3Si"}, "°C": [100, 150, 200, 250, 300, 350, 400], "Mo in a cycle": [0, 0, 0, 0, 0, 0, 0], "Si in a cycle": [0, 0, 0, 0, 0, 0, 0], "Mo from the precursor alone, with no sink for its carbon": [0, 0, 0, 0, 0, 0, 0], "Mo from the precursor alone, if its residues can form solids, and its carbon graphite, with no barrier": [0, 0, 0, 0, 0, 0, 0], "C left in broken ligands by its first dose": [0, 0, 0, 0, 0, 0, 0], "at_400_°C_where_the_cycles_give_no_growth": {"left_on_each_nm2": {}, "most_limiting_step": "Mo(N(CH3)2)4* → Mo(N(CH3)2)3* + N(CH3)2*, in the dose and purge of Mo(N(CH3)2)4. Its barrier on the bare face is 0.52 eV. Made ten times faster both ways, it raises the growth a few cycles later from 0.0007 to 0.007, the most of 9 tried that pile up no residue. Over the last 20 of 200 more cycles the mean growth is 0.0077 with that haste, and 0.00072 without."}}, "rev-vdW-DF2, if every adsorbate crowds every other": {"50 to 75 °C": "no growth of Mo3Si, with solid C favoured", "100 °C": "no growth of Mo3Si, with solid Si3N4 favoured", "125 °C": "no growth of Mo3Si, with solid Si3N4 favoured; the precursor by itself deposits more if its residues can form MoN", "150 °C": "no growth of Mo3Si, with solid Si3N4 favoured; the precursor by itself deposits more if its residues can form Mo2N", "175 to 200 °C": "unlimited growth, off the film's composition, with solid Si3N4 favoured", "225 to 250 °C": "unlimited growth, off the film's composition, with solid C favoured", "275 °C": "unlimited growth, off the film's composition, with solid C favoured; the precursor by itself deposits more if its residues can form MoC", "300 to 400 °C": "unlimited growth, off the film's composition, with solid C favoured; the precursor by itself deposits more if its residues can form Mo2C", "425 °C": "unlimited growth, off the film's composition, with solid C favoured; the precursor by itself deposits more if its residues can form MoC", "450 °C": "the equations couldn't be integrated", "475 to 650 °C": "unlimited growth, off the film's composition, with solid C favoured; the precursor by itself deposits more if its residues can form MoC"}, "rev-vdW-DF2, if a metal atom can join or leave the film with one halogen, as at a kink": {"50 to 75 °C": "no growth of Mo3Si, with solid C favoured", "100 °C": "no growth of Mo3Si, with solid Si3N4 favoured", "125 °C": "no growth of Mo3Si, with solid Si3N4 favoured; the precursor by itself deposits more if its residues can form Mo2N", "150 °C": "no growth of Mo3Si, with solid Si3N4 favoured", "175 °C": "unlimited growth, off the film's composition, with solid C favoured", "200 °C": "growth, off the film's composition, with solid Si3N4 favoured; the deposit rises steeply with a longer dose of Mo(N(CH3)2)4, to several layers", "225 °C": "self-limited growth, off the film's composition, with solid Si3N4 favoured", "250 °C": "growth, off the film's composition, with solid Si3N4 favoured; the deposit rises steeply with a longer dose of Mo(N(CH3)2)4, to several layers", "275 °C": "growth, off the film's composition, with solid MoN favoured; the deposit rises steeply with a longer dose of Mo(N(CH3)2)4, to several layers; the precursor by itself deposits more if its residues can form MoC", "300 °C": "growth, off the film's composition, with solid Si3N4 favoured; the deposit rises steeply with a longer dose of Mo(N(CH3)2)4, to several layers; the precursor by itself deposits more if its residues can form Mo2C", "325 to 350 °C": "growth, off the film's composition; the deposit rises steeply with a longer dose of Mo(N(CH3)2)4, to several layers; the precursor by itself deposits more if its residues can form Mo2C", "375 °C": "self-limited growth, off the film's composition; the precursor by itself deposits more if its residues can form Mo2C", "400 to 425 °C": "self-limited growth, off the film's composition; the precursor by itself deposits more if its residues can form MoC", "450 to 500 °C": "self-limited growth; the precursor by itself deposits more if its residues can form MoC", "525 to 550 °C": "growth; the deposit rises steeply with a longer dose of Mo(N(CH3)2)4, to several layers; the precursor by itself deposits more if its residues can form MoC", "575 °C": "unlimited growth, with solid C favoured; the precursor by itself deposits more if its residues can form MoC", "600 °C": "etching; the precursor by itself deposits more if its residues can form MoC", "625 to 650 °C": "etching; a dose converts or removes nearly all of the main solid within reach, so the amounts may depend on that assumed depth; the precursor by itself deposits more if its residues can form MoC"}}, "one_simulated_cycle": {"about": "Cycle 22 of rev-vdW-DF2's simulation at 300 °C, on each nm². Only the largest amounts are given.", "doses": [{"dose": "Mo(N(CH3)2)4", "gases_given_off_less_taken_up": {"CH3NCH2(g)": 54, "H2(g)": 54, "Mo(N(CH3)2)4(g)": -16, "HCN(g)": 9.5, "N2(g)": 0.049}, "left_after_its_purge": {"C2*": 5.8, "N*": 2.1}, "change_in_solids": {"Mo(s)": 16}}, {"dose": "Si2Cl6", "gases_given_off_less_taken_up": {"Si2Cl6(g)": -1.3, "N2(g)": 0.087}, "left_after_its_purge": {"C2*": 5.8, "Cl*": 4.4, "N*": 1.9, "MoCl3*": 1.1, "MoCl2*": 0.094}, "change_in_solids": {"Mo(s)": -9.2, "Mo3Si(s)": 2.6}}, {"dose": "H2", "gases_given_off_less_taken_up": {"H2(g)": -15, "HCl(g)": 8.0, "C2H4(g)": 5.4, "HCN(g)": 0.78, "CH4(g)": 0.077, "N2(g)": 0.01}, "left_after_its_purge": {"N*": 1.1}, "change_in_solids": {"Mo(s)": 1.2}}]}, "simulated_window_up_to_400_°C": {"rev-vdW-DF2": "none", "r²SCAN+rVV10": "none", "optB88-vdW": "none", "RPBE": "none", "agreement": "No functional has one.", "rev-vdW-DF2, if every adsorbate crowds every other": "none", "rev-vdW-DF2, if a metal atom can join or leave the film with one halogen, as at a kink": "none", "self-limited growth, without the window's other conditions": {"rev-vdW-DF2": "225 and 375 to 400 °C", "r²SCAN+rVV10": "300 °C", "optB88-vdW": "275 to 400 °C", "RPBE": "none"}}}